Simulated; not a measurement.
{"formula": "LuAg2", "space_group": "I4/mmm", "property": "relaxed structure and ground state", "method": {"name": "optB88-vdW", "program": "VASP 6.6.1", "in_general": "The crystal is relaxed with density functional theory in VASP, a plane-wave PAW code, using optB88-vdW, a nonlocal van der Waals functional, with spin. DFT starts from a learned potential's guess (PET-MAD or PET-OMat) where that lies near the starting structure, and from the starting structure too where the guess goes far. A few collinear magnetic orders are tried wherever a moment survives, and the relaxation keeps the starting symmetry unless such an order lowers it. All this is at 0 K, for perfectly ordered crystals, without zero-point energy, spin–orbit coupling or a Hubbard U. VASP gives the energies, forces and stresses, and our own optimiser moves the atoms and the cell, with the stress corrected for the finite cutoff."}, "structure": {"cell": {"a": 3.662, "c": 9.106}, "sites": [["Lu", "2a", 0, 0, 0], ["Ag", "4e", 0, 0, 0.3319]], "relaxed_in": "optB88-vdW", "starting_structure": "a calculated one from the Materials Project", "before_relaxation": {"space_group": "I4/mmm", "cell": {"a": 3.638, "c": 9.055}, "sites": [["Lu", "2a", 0, 0, 0], ["Ag", "4e", 0, 0, 0.3316]]}}, "values": {"volume_Å3_per_atom": 20.36, "density_g_per_cm3": 10.62, "formation_energy_eV_per_atom": -0.352, "band_gap_eV": 0.0, "magnetic_order": "none"}, "notes_on_the_results": {"notes": ["Relaxed LuAg₂: space group I4/mmm, 3 atoms in the primitive cell, 20.36 Å³ per atom, 10.62 g/cm³", "Neighbours: Lu has 10 Ag (8 at 3.01 and 2 at 3.02 Å). Ag has 5 Ag (4 at 2.99 and 1 at 3.06 Å) and 5 Lu (4 at 3.01 and 1 at 3.02 Å). The shortest Lu–Lu distance is 3.66 Å.", "Formation energy: −0.352 eV per atom, from hcp Lu (space group P6_3/mmc) and fcc Ag (space group Fm-3m).", "Magnetism: no moments. No lower state came from starting with parallel spins.", "Band gap (optB88-vdW): none, so it is a metal. The density of states at the Fermi level, averaged over about 0.1 eV, is 0.36 per eV per atom."]}, "run_times": {"this_calculation": ["VASP, optB88-vdW single point, 3 runs (3 atoms, light settings): from 22 s (400 k-points) to 53 s (75 k-points, spin-polarised) on 16 vCPUs, summing to 2.0 min.", "The learned potential PET-OMat, finite-difference Hessian to precondition DFT's relaxation, 2 runs (3 atoms): 8 to 9 s each on 4 vCPUs (Intel Xeon).", "VASP, optB88-vdW relaxation, 2 runs (3 atoms, 3 steps): 79 s (400 k-points) and 3.9 min (1,944 k-points) on 16 vCPUs (AMD EPYC).", "VASP, optB88-vdW single point with band energies (3 atoms, 864 k-points, bands at 153 k-points): 69 s on 16 vCPUs (AMD EPYC).", "Together these used 2.3 vCPU-hours."]}}